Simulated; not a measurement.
{"formula": "Mg6SeS5", "space_group": "C2/m", "property": "self-trapping of a carrier as a small polaron", "of": {"carrier": "electron"}, "method": {"name": "r²SCAN supercell at one k-point, searched from several distortions in PBEsol, with the carrier's self-interaction avoided by taking its energy from an orbital of the distorted, neutral cell and its forces from a run with a twentieth of it", "program": "VASP 6.6.1, with our DFT code for the permittivities", "known_error": "In 34 cases in oxides and halides, of which only three were free holes, it agreed with measurement on whether a carrier traps itself."}, "notes": ["A starting distortion around a single atom was calculated for Mg, and for no other element.", "Only a few of the crystal's bonds and sites were distorted, so a trap elsewhere isn't ruled out.", "The remaining notes are on the crystal's structure and ground state.", "The gap in r²SCAN is typically 20 to 30% too narrow, by our tests."], "structure": {"cell": {"a": 6.43, "b": 11.138, "c": 6.428, "beta": 109.47}, "sites": [["Mg", "4i", 0.2568, 0, 0.7463], ["Mg", "8j", 0.245, 0.3293, 0.7475], ["Se", "2a", 0, 0, 0], ["S", "2d", 0, 0.5, 0.5], ["S", "4g", 0, 0.3336, 0], ["S", "4h", 0, 0.1667, 0.5]], "relaxed_in": "r²SCAN", "starting_structure": "a calculated one from the Alexandria database"}, "values": {"trapping_energy_eV": 0.0}, "ground_state": {"method": "r²SCAN", "program": "our DFT code", "energy_above_hull_meV_per_atom": 9, "magnetic_order": "none"}, "notes_on_the_results": {"notes": ["The supercell has 48 atoms, and its images lie 9.8 Å apart. In that cell, at one mean-value k-point, away from Γ, VASP relaxed three starting distortions with PBEsol, in which none bound the electron, and then the likeliest of them with r²SCAN. In r²SCAN, at that k-point, the undistorted cell's lowest empty orbital is 81% on Mg, 12% on S and 7% on Se, counting only what lies within spheres about the atoms, which would miss much of it if it is s-like.", "No self-trapped electron was found. From the likeliest starting structure it spread too far to count as localised in both functionals, even when the forces that it exerts on the atoms were artificially increased. So the trapping energy is given as 0. A large polaron, wider than the cell, isn't ruled out."]}, "run_times": {"this_property": ["Our DFT code, r²SCAN single point (12 atoms, 36 k-points): 8 s on 4 vCPUs (AMD EPYC).", "Our DFT code, r²SCAN DFPT Γ-point phonons, permittivity and Born charges with their ground state (12 atoms, 36 k-points, further k-points of its own for the field's response): 37 s on 16 vCPUs (AMD EPYC)."]}}